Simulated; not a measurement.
{"formula": "TeSe2", "space_group": "P-3m1", "property": "effective masses", "method": {"name": "r²SCAN+rVV10 without spin–orbit coupling or phonons, as the bare bands' conductivity masses, averaged over each edge's carriers at 300 K", "program": "The DFT code and BoltzTraP2 26.3.1"}, "notes": ["A carrier's mass is the harmonic mean over directions.", "The distance to the next band is the least at one k-point, among the states within 0.1 eV of the edge.", "A density-of-states mass gives the effective density of states at 300 K, and can lie under the conductivity mass where a band isn't parabolic.", "Spin–orbit coupling on its heavy atoms can change the masses markedly.", "The remaining notes are on the crystal's structure and ground state.", "With spin–orbit coupling a gap in r²SCAN+rVV10 is usually too narrow, so it needn't be nearer the real one than the gap without."], "caution": "Some of these results are doubtful; see the notes after them.", "values": {"electron_mass_mₑ": 0.099, "electron_masses_by_direction_mₑ": {"in the ab plane": 0.098, "along c": 0.1}, "electron_density_of_states_mass_mₑ": 0.086, "effective_density_of_conduction_states_at_300_K_per_cm3": 6.4e+17, "conduction_bottom_at": "A", "distance_to_the_next_conduction_band_eV": 0.77, "hole_mass_mₑ": 0.34, "hole_masses_by_direction_mₑ": {"in the ab plane": 0.34, "along c": 0.33}, "hole_density_of_states_mass_mₑ": 1.3, "effective_density_of_valence_states_at_300_K_per_cm3": 3.5e+19, "valence_top_at": "A", "distance_to_the_next_valence_band_eV": 0.84}, "structure": {"cell": {"a": 3.944, "c": 6.107}, "sites": [["Te", "1a", 0, 0, 0], ["Se", "2d", "1/3", "2/3", 0.2727]], "relaxed_in": "r²SCAN+rVV10", "starting_structure": "a calculated one from the Alexandria database"}, "ground_state": {"method": "r²SCAN+rVV10", "program": "dft", "energy_above_hull_meV_per_atom": 12, "magnetic_order": "none"}, "notes_on_the_results": {"notes": ["Spin–orbit coupling may invert these bands, which would make these masses false.", "The remaining notes are on the crystal's structure and ground state.", "The crystal lies 12 meV per atom above another structure of this formula, one from the Materials Project in space group C2, whose strongest bonds, judged by their lengths, form chains.", "In r²SCAN+rVV10, a gap as narrow as this crystal's is often half the real one, or less."], "on_the_method": {"known_error": "Spin–orbit coupling takes much of this crystal's gap, so these masses can be far off, which our tests don't cover."}}, "run_times": {"this_property": ["r²SCAN+rVV10 single point with band energies, 5 runs (3 atoms, 320 k-points): from 7 s (bands at 82 k-points) to 9 s (bands at 320 k-points) on 4 vCPUs (AMD EPYC), summing to 40 s.", "BoltzTraP2, band interpolation and Boltzmann transport (3 atoms, 2 bands, 578 irreducible k-points): 8 s on 4 vCPUs (AMD EPYC).", "Together these used 3.2 vCPU-minutes."]}}